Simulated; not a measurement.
{"material": "amorphous Ge₂₁Sb₆Se₇₃", "nominal_atomic_percent": {"Ge": 21.0, "Sb": 6.0, "Se": 73.0}, "how_its_cells_were_made": "A learned potential (a NEP) cooled 6 melts of about 100 atoms (starting temperature 1200 K) at 0.7 K/ps, under 0.3 GPa, and another, PET-MAD, annealed them. VASP, in r²SCAN+rVV10 without spin, then relaxed each glass's atoms and volume at 0 K. The melts were cooled under a load, which was chosen to bring six trial glasses near their measured densities. So fast a quench leaves more disorder than a real glass has, and the composition may really crystallise or unmix.", "cells": 6, "density": {"method": "The volume that VASP's r²SCAN+rVV10 gave after the learned potential's quench.", "known_error": "It was about 4% under the measured density in 32 chalcogenide glasses and films.", "g_per_cm3": 4.32}, "thermal_conductivity": {"method": "Calculated by the harmonic theory of Allen and Feldman, in r²SCAN+rVV10 without spin, by our plane-wave PAW DFT code. That relaxed each cell's atoms again at its volume, to 0.003 eV/Å, and found its force constants by perturbation theory, at 300 eV and Γ. They were interpolated to 4×4×4 wavevectors, with the long-ranged forces of the Born charges. Those forces are left out in cells 2 and 6, where the filled and empty levels at that k-point, which may be a defect's, lie within 0.5 eV, and the levels there are smeared by 0.05 eV. A mode's diffusivity sums its couplings to the others by the heat flux, and we gave that sum's delta function a Gaussian's standard deviation of 0.37 to 0.38 meV, which is four spacings of the lower half of the modes. The modes have Bose–Einstein statistics, and the structure is frozen at every temperature. Anharmonicity, the long free paths of sound waves, any electrons' heat and a film's interfaces are left out.", "known_error": "It usually reads low, and it failed its check on changes. For about 35 chalcogenide glasses and films at room temperature, it gave a median of about 0.75 of the measured value, and 0.6 to 1.15 for eight in ten. Most bulk selenides read about 0.7, as did Ge₂Sb₂Te₅, the best-measured film, while one laboratory's films and two Te-rich glasses mostly read high. It followed the changes among bulk Ge–Ga–Se glasses, but among like tellurides it did worse than assuming none. Other temperatures are unchecked, and many such glasses soften or crystallise below 600 K.", "numerical_tests": "In tests on about ten chalcogenide cells, another k-point moved the value at 300 K by up to 4%, and the recommended 500 eV by about 1% at most. Leaving out the Born charges' forces lowered it by 2 to 6%. VASP's force constants, with our own sum, gave 7% more in one cell. Twice the atoms moved GeSe₂'s by −1 ± 3%.", "cautions": ["Some of these results are doubtful; see the notes after them."], "at_300_k_w_per_m_k": 0.13, "its_standard_error_over_the_cells": 0.003, "by_cell_at_300_k_w_per_m_k": {"1": 0.13, "2": 0.118, "3": 0.126, "4": 0.133, "5": 0.137, "6": 0.137}, "thermal_diffusivity_at_300_k_mm2_per_s": 0.102, "by_temperature_w_per_m_k": {"100 K": 0.118, "150 K": 0.125, "200 K": 0.128, "250 K": 0.129, "300 K": 0.13, "400 K": 0.131, "500 K": 0.132, "600 K": 0.132}, "notes_on_the_results": {"cautions": ["In cell 5, some interpolated modes away from Γ are imaginary, and are left out."]}}, "minimum_thermal_conductivity": {"method": "Cahill and Pohl's formula, for comparison, with the speeds of sound from Voigt's averages of VASP's r²SCAN+rVV10 elastic constants. For those a learned potential proposed how the ions follow a strain.", "known_error": "It reads high. For about 35 chalcogenides, the value at 300 K was a median 1.3 times the measured one, and 1.1 to 2.1 for eight in ten. Such cells' Young's moduli average about 14% under the measured ones, so the speeds are probably a little low.", "longitudinal_and_transverse_speeds_km_per_s": [2.09, 1.13], "at_300_k_w_per_m_k": 0.24, "at_high_temperature_w_per_m_k": 0.25}, "thermodynamics": {"method": "Our harmonic sums over the same r²SCAN+rVV10 modes of our DFT code, at constant volume.", "known_error": "They weren't checked against measurements. They leave out anharmonicity, expansion, the glass transition and the configurational entropy.", "heat_capacity_j_per_g_k": {"100 K": 0.214, "150 K": 0.256, "200 K": 0.277, "250 K": 0.288, "300 K": 0.294, "400 K": 0.301, "500 K": 0.305, "600 K": 0.307}, "vibrational_entropy_at_300_k_j_per_k_and_mole_of_atoms": 41.4, "zero_point_energy_mev_per_atom": 27.0}, "vibrations": {"method": "Our sums over the same harmonic r²SCAN+rVV10 modes and Allen–Feldman diffusivities of our DFT code, with the cells pooled. A participation ratio is 1 where all atoms share a mode's energy equally.", "known_error": "They weren't checked against measurements. In four cells of various glasses, VASP's wavenumbers agreed within about 5 cm⁻¹ (root mean square). So small a cell describes the lowest band poorly, and overstates a localised mode's participation ratio.", "columns": ["per cent of the modes", "their mean diffusivity in mm²/s", "per cent of the conductivity at 300 K", "their mean participation ratio at Γ", "per cent of the infrared intensity at Γ, by the Born charges of cells 1, 3, 4 and 5"], "by_wavenumber_per_cm": {"0 to 20": [3.1, 0.425, 13.8, 0.43, 0.1], "20 to 40": [8.7, 0.265, 23.8, 0.47, 0.8], "40 to 60": [10.3, 0.192, 20.4, 0.44, 1.9], "60 to 80": [11.1, 0.137, 15.5, 0.45, 2.6], "80 to 100": [10.3, 0.1, 10.4, 0.41, 3.9], "100 to 120": [8.3, 0.068, 5.7, 0.34, 4.0], "120 to 140": [5.4, 0.043, 2.3, 0.25, 2.6], "140 to 160": [1.9, 0.014, 0.3, 0.14, 1.6], "160 to 180": [1.3, 0.009, 0.1, 0.06, 4.7], "180 to 200": [6.7, 0.016, 1.0, 0.12, 9.4], "200 to 220": [5.0, 0.012, 0.6, 0.09, 6.4], "220 to 240": [3.0, 0.007, 0.2, 0.06, 5.5], "240 to 260": [6.0, 0.028, 1.6, 0.14, 21.9], "260 to 280": [8.3, 0.03, 2.2, 0.17, 15.8], "280 to 300": [6.3, 0.025, 1.4, 0.13, 12.0], "300 to 320": [3.8, 0.019, 0.6, 0.1, 6.5], "320 to 340": [0.3, 0.002, 0.0, 0.04, 0.0], "340 to 360": [0.1, 0.0, 0.0, 0.02, 0.2]}}, "dielectric_response": {"method": "Perturbation theory in r²SCAN+rVV10 by our DFT code, on one shifted k-point, with the ions' part from the harmonic modes at Γ. One soft mode can dominate that part in a cell, so these are medians over cells 1, 3, 4 and 5.", "known_error": "These weren't checked against measurements, and defect levels in a quenched cell's gap can inflate them. In 99 chalcogenide cells the electronic constant was a median 6% above that of a method in VASP, and the static one 9%. In cell 4, the program warned that the k-points may be too few for this response.", "electronic_dielectric_constant": 7.19, "static_dielectric_constant": 11.4, "mean_born_charges_e": {"Ge": 2.4, "Sb": 2.44, "Se": -0.9}}, "run_times": ["r²SCAN+rVV10 relaxation, perturbation theory with a field and Allen–Feldman sums in our DFT code, 4 runs (100 atoms): 800 to 1,295 s each on 16 vCPUs (AMD EPYC).", "r²SCAN+rVV10 relaxation, perturbation theory and Allen–Feldman sums in our DFT code, 2 runs (100 atoms): 1,094 to 1,173 s each on 16 vCPUs (AMD EPYC)."]}